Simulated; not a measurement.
{"material": "amorphous Nb₄₄Ti₃₈W₁₁Si₇ oxide", "nominal_atomic_percent": {"Nb": 13.21, "O": 69.97, "Si": 2.1, "Ti": 11.41, "W": 3.3}, "how_its_cells_were_made": "The learned potential PET-MAD-S 1.6 cooled 6 melts of about 100 atoms (starting temperature 3300 to 3800 K) at 72 to 84 K/ps, with its pressure corrected to DFT's, to 45% of their starting temperature, and then to 300 K in a few ps. VASP, in r²SCAN+rVV10 without spin, then relaxed each glass's atoms and volume at 0 K. Springs kept the hot anions from pairing. So fast a quench leaves more disorder than a real glass has, and the composition may really crystallise or unmix.", "cell": "Number 4 of 6. One cell's values scatter about the glass's.", "atoms_in_the_cell": {"Nb": 14, "O": 72, "Si": 2, "Ti": 12, "W": 3}, "structure": {"method": "A learned potential's quench, last relaxed in r²SCAN+rVV10 by our DFT code.", "cubic_cell_side_angstrom": 11.145, "positions_angstrom": {"Nb": [[9.78, 1.57, 7.57], [9.65, 11.0, 4.87], [0.58, 3.57, 3.69], [2.64, 0.26, 0.13], [1.33, 3.96, 7.35], [4.41, 6.67, 5.82], [1.49, 0.32, 5.12], [8.49, 5.45, 1.42], [2.39, 6.94, 2.99], [7.4, 8.22, 4.65], [5.04, 9.04, 1.67], [5.92, 4.09, 3.6], [3.85, 6.21, 8.88], [4.4, 10.04, 4.58]], "O": [[0.98, 3.63, 1.8], [10.7, 1.24, 5.74], [6.17, 10.04, 0.52], [7.26, 5.4, 2.83], [4.48, 10.64, 2.85], [0.57, 8.1, 3.75], [4.58, 3.25, 4.68], [9.94, 9.01, 1.65], [2.62, 6.97, 5.24], [9.08, 3.5, 7.16], [9.1, 5.3, 10.44], [6.85, 0.62, 9.76], [0.03, 8.29, 10.38], [8.48, 9.57, 5.34], [3.29, 5.82, 1.94], [2.91, 2.9, 7.03], [8.31, 0.85, 6.28], [3.48, 0.77, 4.95], [2.87, 7.41, 10.0], [10.04, 5.95, 2.25], [1.01, 5.58, 3.6], [10.4, 11.09, 8.22], [0.85, 4.16, 5.64], [1.95, 10.19, 9.68], [4.63, 5.37, 7.1], [9.45, 5.18, 5.0], [3.8, 8.25, 3.27], [6.45, 8.77, 3.15], [1.54, 7.89, 1.52], [7.71, 1.22, 1.07], [9.1, 2.17, 9.33], [4.42, 0.77, 10.88], [6.1, 10.97, 4.96], [11.14, 3.69, 10.41], [4.97, 9.88, 9.37], [8.11, 5.42, 8.27], [5.96, 6.83, 9.21], [7.5, 6.73, 6.02], [1.44, 8.62, 7.55], [1.53, 2.05, 4.17], [5.17, 5.83, 4.36], [10.93, 7.07, 5.84], [1.52, 1.52, 10.2], [2.33, 5.32, 8.28], [10.94, 5.11, 8.13], [8.49, 8.01, 9.3], [4.22, 5.05, 10.35], [6.77, 10.19, 7.36], [6.95, 4.14, 5.58], [2.13, 1.48, 1.39], [7.15, 2.66, 3.42], [0.17, 10.84, 3.61], [5.43, 8.39, 5.56], [5.12, 4.01, 1.94], [0.06, 9.93, 5.85], [0.22, 2.54, 7.98], [5.18, 7.31, 1.04], [4.15, 10.33, 6.68], [2.39, 9.76, 4.81], [10.07, 2.92, 3.5], [1.76, 0.36, 7.0], [1.15, 10.28, 0.91], [6.73, 5.4, 0.09], [9.14, 10.4, 10.61], [3.48, 9.53, 0.6], [8.85, 0.47, 3.4], [5.78, 1.6, 6.83], [4.09, 7.72, 7.61], [8.23, 7.3, 0.43], [8.75, 3.63, 1.31], [8.85, 7.48, 3.84], [10.35, 1.51, 0.8]], "Si": [[5.63, 10.92, 10.39], [6.72, 0.33, 6.39]], "Ti": [[9.5, 8.68, 10.95], [10.5, 6.62, 4.04], [9.78, 4.22, 9.06], [8.54, 2.13, 2.41], [0.99, 10.27, 8.08], [4.21, 2.11, 6.01], [8.43, 0.9, 10.63], [4.97, 5.46, 0.78], [5.15, 9.33, 7.66], [0.35, 9.43, 2.3], [1.79, 8.58, 10.86], [1.05, 8.29, 5.79]], "W": [[7.63, 6.52, 9.79], [8.25, 5.02, 6.3], [0.62, 2.46, 0.4]]}}, "density": {"method": "The volume that VASP's r²SCAN+rVV10 gave after the learned potential's quench.", "known_error": "It was 4% from the measured density (root mean square) in 45 oxide glasses and dense films.", "g_per_cm3": 4.36}, "thermal_conductivity": {"method": "Calculated by the harmonic theory of Allen and Feldman, in r²SCAN+rVV10 without spin, by our plane-wave PAW DFT code. That relaxed the cell's atoms again at its volume, to 0.003 eV/Å, and found its force constants by perturbation theory, at 500 eV and Γ. They were interpolated to 4×4×4 wavevectors, with the long-ranged forces of the Born charges. A mode's diffusivity sums its couplings to the others by the heat flux, and we gave that sum's delta function a Gaussian's standard deviation of 1.1 meV, which is four spacings of the lower half of the modes. The modes have Bose–Einstein statistics, and the structure is frozen at every temperature. Anharmonicity, the long free paths of sound waves, any electrons' heat and a film's interfaces are left out.", "known_error": "It usually reads low, and it failed its check on films. For about 55 bulk oxide glasses at room temperature, it gave a median 0.8 of the measured value, and 0.65 to 1.1 for eight in ten. About a quarter of those were measured as diffusivities, which we multiplied by our own heat capacities. For 19 oxide and nitride films the median was 0.8 too, but that range was 0.5 to 1.6, and it predicted the changes between one laboratory's films no better than assuming none. In–Zn and In–Ga–Zn oxides read 0.45 to 0.75, and no oxide of Hf or Zr could be checked. Other temperatures are nearly unchecked, and the cold values can be much lower still, as Si₃N₄'s was at 100 K.", "at_300_k_w_per_m_k": 0.805, "along_x_y_and_z_at_300_k_w_per_m_k": [0.871, 0.749, 0.795], "by_temperature_w_per_m_k": {"100 K": 0.405, "150 K": 0.558, "200 K": 0.667, "250 K": 0.746, "300 K": 0.805, "400 K": 0.883, "500 K": 0.928, "600 K": 0.957}}, "dielectric_response": {"method": "Perturbation theory in r²SCAN+rVV10 by our DFT code, on a shifted 2×2×2 mesh, with the ions' part from the harmonic modes at Γ. One soft mode can dominate that part in a cell.", "known_error": "These weren't themselves checked against measurements. In 356 oxide cells both constants were a median 2% above those of a method in VASP, whose static constant erred by about 25% against measured oxides. That one was 1.6 to 1.8 times too high for five of nine films with much La or Zr, and only 0.4 to 0.6 of the four highest measured constants, those of Nb₂O₅, SrTa₂O₆, LaLuO₃ and a bismuth borate.", "electronic_dielectric_constant": 4.62, "static_dielectric_constant": 23.8, "mean_born_charges_e": {"Nb": 6.34, "O": -2.46, "Si": 4.2, "Ti": 5.18, "W": 5.92}}, "run_times": ["r²SCAN+rVV10 relaxation, perturbation theory with a field and Allen–Feldman sums in our DFT code (103 atoms): 637 s on 16 vCPUs (AMD EPYC)."]}